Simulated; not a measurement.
{"formula": "Ag2O3", "space_group": "Fdd2", "property": "point defect", "of": {"defect": "O vacancy", "site": ["O", "16b", 0.0173, 0.3323, 0.1199]}, "method": {"name": "r²SCAN supercell at one k-point, searched from several starting structures in PBEsol, corrected for its size, and set against HSE06's band edges", "program": "VASP 6.6.1, with our DFT code for the band edges and the permittivity, and pydefect 0.10.1 for the correction", "known_error": "Seven anion vacancies' levels were 0.6 eV from measured ones on average; formation energies were 0.5 eV off for Schottky and Frenkel pairs, nearly all in halides, and a like calculation of neutral oxygen vacancies was 0.8 eV off."}, "notes": ["Only the nearest neighbours are listed, so longer bonds may be left out.", "The remaining notes are on the crystal's structure and ground state.", "In our tests on oxides and fluorides of Cu or Ag that is beyond divalent, the gap in r²SCAN was typically 45 to 65% narrower than HSE06's, which may itself be too wide."], "caution": "Some of these results are doubtful; see the notes after them.", "structure": {"cell": {"a": 10.495, "b": 12.902, "c": 3.695}, "sites": [["Ag", "16b", 0.1175, 0.2035, 0], ["O", "8a", 0, 0, 0.0864], ["O", "16b", 0.0173, 0.3323, 0.1199]], "relaxed_in": "r²SCAN", "starting_structure": "a measured one from the Crystallography Open Database"}, "values": {"host_band_gap_eV": 1.75, "stable_charges": [2, 1, 0], "further_charges_may_be_stable": true, "transition_levels": [{"charges": "+2/+1", "above_valence_band_eV": 0.9, "below_conduction_band_eV": 0.85}, {"charges": "+1/0", "above_valence_band_eV": null, "below_conduction_band_eV": null}], "formation_energy_with_fermi_level_at_valence_band_top_eV": {"+2": -1.37, "+1": -0.47, "0": null}, "formation_energy_with_fermi_level_in_mid_gap_eV": 0.39, "growth_for_these_energies": {"chemical_potentials_from_elements_at_0_K_eV": {"O": 0.0}, "in_equilibrium_with": ["the phases into which the crystal would decompose, in its place"]}, "unpaired_electrons": {"+2": 0, "+1": 1}, "capture_of_a_carrier": {"charge_before": 1, "captures": "hole", "zero_phonon_line_eV": 0.9, "relaxation_energy_eV": 0.01, "mean_phonon_energy_meV": null, "huang_rhys_factor": null, "classical_barrier_to_nonradiative_capture_eV": null, "emission_peak_if_radiative_eV": 0.89, "emission_width_at_300_K_eV": 0.05}}, "ground_state": {"method": "r²SCAN", "program": "our DFT code", "energy_above_hull_meV_per_atom": 86, "magnetic_order": "none"}, "notes_on_the_results": {"notes": ["Charges from +2 to −2 were calculated, in a supercell of 80 atoms whose images lie 10.5 Å apart. There, at one mean-value k-point, away from Γ, VASP relaxed 13 defect structures with PBEsol, and then, with r²SCAN, the best at each charge that the defect held. A relaxation stops, often at its first step in the second functional, once it is predicted to gain under 4 meV more in the first or 8 meV in the second, and that gain is counted. One that runs out of steps may have up to 50 meV left. The size correction (after Kumagai and Oba) uses a static permittivity of 9.2 to 15.6 by axis. Of two sites it is on the one that is lowest at a charge of +2, by 0.41 eV in PBEsol. Its other charges were started only there, and on another site its levels may differ.", "Aligned by the mean electrostatic potential, HSE06's valence-band top lies 0.86 eV below r²SCAN's, and its conduction-band bottom 0.21 eV above r²SCAN's, whose gap is 0.68 eV with the supercell's settings. Unless it is said below, a deep level stays put while those edges move, so its depth changes by that edge's shift.", "The level (+1/0) isn't given: a further electron may well be held like the one before it, but this method can't show how deeply. It isn't known whether the defect can turn negative.", "At a charge of +2, one Ag atom nearby moves 1.0 Å, and then has 4 O at 1.99 to 2.05 Å, while one other Ag atom moves 0.7 Å. At a charge of +1, with one unpaired electron and 50% of the atoms' spin on one Ag and two O, one Ag atom nearby moves 1.0 Å, and then has 4 O at 1.98 to 2.05 Å, while one other Ag atom moves 1.0 Å.", "At a charge of 0 it or the atoms near it can rearrange, but the best such structure that was found misses being stable by 0.15 eV where it comes nearest: its 3 nearest Ag (at first 2.02 to 2.05 Å away) move by up to 0.3 Å outwards and 0.2 Å inwards.", "By these energies the crystal can't form from O₂ at 1000 K and 1 bar (−1.10 eV for O), so, of the growths that its competing phases allow, the one that needs the least of that gas is taken, whether or not it is the best. These energies put the crystal 80 meV per atom above its competing phases of other formulas, so it is taken as level with them, which narrows the chemical potentials' range or fixes them.", "At a charge of +1 the defect can capture a hole from the valence-band top, which frees 0.90 eV. The atoms then move, by 3.7 amu^½ Å in mass-weighted distance, and give 0.01 eV to phonons, so the emission peaks at 0.89 eV. They relax too little within the cell for the phonons' energy to be told from noise, but by a classical estimate the band is 0.05 eV wide at half its height at 300 K. The two states' parabolas cross 19.7 eV up, which is the classical barrier to capture without light. Any error in HSE06's gap passes into these energies. With so little relaxation the barrier can't be told from noise either. In our tests in GaN, this method's emission peaks were 0.15 to 0.9 eV too low.", "These further numbers aren't settled. By r²SCAN's own states, at +2, +1, 0, −1 and −2, (+1/0) lies 0.08 eV inside the conduction band.", "These numbers aren't settled, and are only for information. With the Fermi level at the valence-band top, the formation energy came out at 1.21 eV or less at a charge of 0 and 5.10 eV at −2. A bound isn't a run's energy, but that of the next charge with a weakly bound carrier added.", "With the Fermi level at the valence-band top, the formation energy is 3.11 eV at a charge of −1. By these runs that charge is never stable, and in a larger cell the defect may not keep it.", "With the Fermi level less than 0.68 eV above the valence-band top its energy is below zero, so it would form until it had pushed the Fermi level back. No growth is in equilibrium with so unstable a crystal. Its own atoms' chemical potentials are on average 0.08 eV higher than those that are used, and one element's may be many times that, which would shift the formation energies, but not the levels."]}, "run_times": {"this_property": ["Our DFT code, r²SCAN single point (10 atoms, 81 k-points): 11 s on 4 vCPUs (AMD EPYC).", "Our DFT code, HSE06 single point with band energies (10 atoms, 192 k-points, bands at 5 k-points): 1.9 min on 16 vCPUs (AMD EPYC).", "Our DFT code, r²SCAN single point with band energies (10 atoms, 192 k-points, bands at 4 k-points): 13 s on 4 vCPUs (AMD EPYC).", "Our DFT code, r²SCAN DFPT Γ-point phonons, permittivity and Born charges with their ground state (10 atoms, 192 k-points, further k-points of its own for the field's response): 2.8 min on 4 vCPUs (Intel Xeon Platinum 8488C).", "pydefect, finite-size charge corrections, 16 runs: 2 to 3 s each on 4 vCPUs (AMD EPYC), summing to 37 s.", "Its runs, timed or not, include those on the perfect crystal, and any on an element, but not those behind its hull of competing phases."]}}